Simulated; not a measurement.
{"formula": "In8Sn3Bi2", "space_group": "C2/m", "property": "plasma frequency and Fermi velocity", "method": {"name": "r²SCAN", "program": "The DFT code and BoltzTraP2 26.3.1", "known_error": "In our tests on 28 metals, its plasma frequencies missed the measured ones by 13% in the median and were mostly too high, most of all in the magnets Fe and FeSn, at 1.7 and 2.6 times the measured."}, "notes": ["BoltzTraP2 interpolated the bands from 9715 irreducible k-points. The sums over the Fermi surface are at 300 K, without spin–orbit coupling. The plasma frequency is Drude's, unscreened. All electrons are taken to have one mean free path λ, which isn't calculated. Correlations that make electrons heavier are left out.", "The remaining notes are on the crystal's structure and ground state.", "r²SCAN puts grey tin, the reference for Sn, about 0.1 eV per atom too far below white tin, the metal (against the real difference in Mehl et al., arXiv:2010.07168). So a metal's formation energy can be about 0.1 eV too high for each Sn atom, as our fit to measured intermetallics also finds, with a wide scatter. That changes its energy above the hull only where elemental Sn is a competing phase."], "structure": {"cell": {"a": 18.754, "b": 6.376, "c": 6.338, "beta": 101.32}, "sites": [["In", "4i", 0.1456, 0, 0.8008], ["In", "4i", 0.4259, 0, 0.0704], ["In", "8j", 0.1463, 0.2567, 0.353], ["Sn", "2a", 0, 0, 0], ["Sn", "4h", 0, 0.2508, 0.5], ["Bi", "4i", 0.2712, 0, 0.2224]], "relaxed_in": "r²SCAN", "starting_structure": "a calculated one from the Alexandria database"}, "values": {"plasma_frequency_eV": 5.42, "rms_fermi_velocity_1e5_m_per_s": 8.24, "resistivity_times_mean_free_path_1e-16_ohm_m2": 14.7, "lowest_plasma_frequency_eV": 5.12, "highest_plasma_frequency_eV": 5.56, "resistivity_times_mean_free_path_along_best_axis_1e-16_ohm_m2": 14.2, "resistivity_times_mean_free_path_along_worst_axis_1e-16_ohm_m2": 15.9}, "ground_state": {"method": "r²SCAN", "program": "dft", "energy_above_hull_meV_per_atom": 99, "magnetic_order": "none"}, "notes_on_the_results": {"notes": ["The plasma frequency is 5.56 eV at 12° from the normal to the ab plane, 5.55 along b and 5.12 at 12° from a, with a root mean square of 5.42. On their own k-mesh, these sums have 0.47 states per eV and atom at the Fermi level.", "The resistivity times λ is 15.9 × 10⁻¹⁶ Ω m² at 13° from a and 14.2 across that direction, with a harmonic mean of 14.7."]}, "run_times": {"this_property": ["r²SCAN single point with band energies, 17 runs (13 atoms, 120 k-points): from 9 s (bands at 60 k-points) to 2.7 min (bands at 1,593 k-points) on 16 vCPUs, summing to 16 min.", "BoltzTraP2, band interpolation and Boltzmann transport, 4 runs (13 atoms): from 5 s (9 bands, 60 irreducible k-points) to 20 s (10 bands, 1,243 irreducible k-points) on 4 vCPUs (AMD EPYC), summing to 44 s.", "BoltzTraP2, band interpolation and Boltzmann transport, 2 runs (13 atoms, 10 bands): 26 s (3,186 irreducible k-points) and 4.4 min (9,715 irreducible k-points) on 32 vCPUs.", "Together these used 6.9 vCPU-hours."]}}